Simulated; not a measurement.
{"formula": "CaMnAl4", "space_group": "Pmma", "property": "plasma frequency and Fermi velocity", "method": {"name": "r²SCAN", "program": "The DFT code and BoltzTraP2 26.3.1", "known_error": "In our tests on 28 metals, its plasma frequencies missed the measured ones by 13% in the median and were mostly too high, most of all in the magnets Fe and FeSn, at 1.7 and 2.6 times the measured."}, "notes": ["BoltzTraP2 interpolated the bands from 430 irreducible k-points. The sums over the Fermi surface are at 300 K, without spin–orbit coupling. The plasma frequency is Drude's, unscreened. All electrons are taken to have one mean free path λ, which isn't calculated. Correlations that make electrons heavier are left out.", "These are the figures of the magnetic order that is given, and can change much with that order.", "The remaining notes are on the crystal's structure and ground state.", "r²SCAN can give a metal moments that are too large, or that the real one lacks, and can choose the wrong order."], "values": {"plasma_frequency_eV": 3.27, "rms_fermi_velocity_1e5_m_per_s": 4.32, "resistivity_times_mean_free_path_1e-16_ohm_m2": 23.2, "lowest_plasma_frequency_eV": 3.15, "highest_plasma_frequency_eV": 3.48, "resistivity_times_mean_free_path_along_best_axis_1e-16_ohm_m2": 22.2, "resistivity_times_mean_free_path_along_worst_axis_1e-16_ohm_m2": 24.3, "spin_polarisation_of_current_percent": 17}, "structure": {"cell": {"a": 7.88, "b": 4.005, "c": 6.96}, "sites": [["Ca", "2e", 0.25, 0, 0.383], ["Mn", "2e", 0.25, 0, 0.8042], ["Al", "2a", 0, 0, 0], ["Al", "2f", 0.25, 0.5, 0.0432], ["Al", "4j", 0.0611, 0.5, 0.7007]], "relaxed_in": "r²SCAN", "starting_structure": "a calculated one from the Alexandria database"}, "ground_state": {"method": "r²SCAN", "program": "dft", "energy_above_hull_meV_per_atom": 71, "magnetic_order": "ferromagnetic"}, "notes_on_the_results": {"notes": ["The plasma frequency is 3.48 eV along b, 3.17 along c and 3.15 along a, with a root mean square of 3.27.", "The resistivity times λ is 22.2 × 10⁻¹⁶ Ω m² along c, 23.2 along a and 24.3 along b, with a harmonic mean of 23.2.", "The mean plasma frequency is 2.50 eV for the majority spin and 2.11 eV for the minority spin, which add in squares. In these sums the two spins have 0.08 and 0.32 states per eV and atom, with root-mean-square velocities of 7.39 and 3.11 × 10⁵ m/s. With one relaxation time, the current's spin polarisation is 17%, in favour of the majority spin."]}, "run_times": {"this_property": ["r²SCAN single point with band energies, 5 runs (12 atoms, 400 k-points, spin-polarised): from 18 s (bands at 75 k-points) to 34 s (bands at 430 k-points) on 16 vCPUs (AMD EPYC), summing to 2.1 min.", "BoltzTraP2, band interpolation and Boltzmann transport, 3 runs (12 atoms): from 6 s (12 bands, 75 irreducible k-points) to 7 s (13 bands, 430 irreducible k-points) on 4 vCPUs (AMD EPYC), summing to 20 s.", "Together these used 35 vCPU-minutes."]}}